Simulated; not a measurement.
{"material": "amorphous Si₃N₄", "defect": "Hf in place of Si", "method": "These results are calculated by density functional theory, in the hybrid HSE06 unless a key names another functional. The film is modelled by 6 periodic cells, with no surface, which were chosen from 32 for a low energy, a wide gap and few dangling bonds. First learned NEP potentials quenched them from the melt at about 20 K/ps and a chosen density, with springs against gas molecules, and the learned PET-MAD-S 1.6 annealed those. r²SCAN then aged each by keeping whichever of over 100 local disturbances lowered it, and r²SCAN+rVV10 relaxed it to zero stress. Plain r²SCAN then relaxed its atoms once more. Each site is a random Si atom of a cell. The film only relaxes about the defect, and isn't melted or annealed with it, so an impurity that was there during growth may be bonded otherwise. Our plane-wave PAW DFT code relaxed each charge at fixed volume and spin, first in r²SCAN (500 eV) from distorted starts and from the neighbouring charges' structures, and then in HSE06 (450 eV) from the best of those, at Γ. Spin–orbit coupling and zero-point motion are left out. Charged cells have Kumagai and Oba's correction, and vertical levels that of Gake et al., both in our own code, with the film's dielectric constants from perturbation theory in r²SCAN, at Γ in one to three of its cells.", "known_error": "In our tests, mostly on vacancies, H and main-group guests in oxides and nitrides, a site's thermodynamic level in HSE06 moved by 0.05 eV in VASP at the same structures (root mean square), by 0.2 in a cell four times as large, and by 0.2 with 60% more starts, which moved a mean of six sites by 0.1. Most hardly moved, and a few by 1 eV or more. Those starts moved HSE06's vertical levels by 0.4 eV, and formation energies in both HSE06 and r²SCAN by 0.2, apart from two sites in Si₃N₄. Where we compared them, HSE06's gaps of such cells lay from about 1.5 eV under measured ones (SiO₂ and AlN) to about 1 over (Nb₂O₅), so whether a level near an edge is in a real film's gap isn't settled.", "check_against_measurements": "We found no measured level of an identified defect in an amorphous nitride. In HSE06, eleven vertical levels in amorphous oxides were 0.9 eV from measured absorption, photoemission and detrapping energies (root mean square), which misses our bar of 0.6, though an absorption also has the attraction that these leave out. The error in a change was 1.2 eV, against 2.1 for predicting none. HSE06's thermodynamic levels in two silicate glasses failed against redox potentials in melts: under 80% of pairs were in order, and changes were worse than predicting none. A melt compensates each charge and these cells don't, and the errors follow the defect's charge, by about 1 eV for each unit.", "definitions": "A level is the Fermi level at which two relaxed charges are equal in energy, whatever barrier lies between them. A vertical level keeps the atoms of its first charge, and has no attraction between electron and hole. Each method's edges are its own highest filled and lowest empty levels of the same cell with nothing added. They can be tail states, and they and the film's own traps can lie on the miscoordinated atoms that a fast quench leaves. U is the level at which a charge gains an electron less that at which it loses one. It is given only at sites where every carrier is on or beside the defect, and the spin on the Hf changes in both steps with no bond between anions made or broken, so its mean needn't be the difference of the mean levels. A carrier counts as spread if under about half of it lies in a sphere of 15 atoms' volume. So small a cell can't hold a shallow, hydrogen-like state. A state with no unpaired electron is spin-restricted. Each method has its own state of each charge, which is the lowest that it found, except that one with a spread carrier has to be 0.7 eV lower to count, and one with a carrier trapped elsewhere 0.5 eV. Charges that weren't tried can be lower, as the film itself can trap further carriers. A bond is any contact within 0.45 Å of the covalent radii's sum that no third atom bridges at over 80°. Formation energies have the Fermi level at the method's own valence edge, and exchange atoms with hcp Hf and Si. They leave out what the glass itself gained, where undoing the defect shows a gain. If the Hf held all the change, its formal valence would be the charge plus 4. An atom's spin or share is that in its Voronoi cell.", "charges_tried": ["+1", "0", "−1"], "site": "4 of 6", "place_angstrom": [7.53, 9.54, 8.91], "bonds_of_the_Si_that_was_there_in_r2scan": "N at 1.71, N at 1.73, N at 1.75, N at 1.76 Å", "the_host_cells_atoms_by_number_of_bonds_in_r2scan": {"N": {"2": 3, "3": 56, "4": 5}, "Si": {"4": 46, "5": 2}}, "structure_before_relaxing_made_from_the_r2scan_host": {"lattice_angstrom": [[10.895, -0.11, -0.23], [-0.111, 10.593, 0.037], [-0.231, 0.037, 10.568]], "positions_angstrom": {"N1": [8.18, 4.23, 0.93], "N2": [6.52, 0.1, 9.46], "N3": [7.82, 9.2, 4.79], "N4": [3.16, 2.53, 0.58], "N5": [0.16, 4.86, 8.09], "N6": [5.73, 0.32, 6.84], "N7": [5.23, 3.56, 2.25], "N8": [5.9, 0.13, 4.06], "N9": [1.57, 10.33, 7.78], "N10": [7.11, 6.58, 0.59], "N11": [5.29, 4.15, 7.15], "N12": [2.09, 9.65, 10.44], "N13": [7.27, 9.54, 2.02], "N14": [4.32, 7.58, 6.56], "N15": [3.23, 3.65, 5.17], "N16": [2.48, 4.24, 2.72], "N17": [7.47, 2.34, 8.16], "N18": [1.25, 0.19, 2.22], "N19": [9.86, 2.35, 6.88], "N20": [9.54, 6.27, 9.98], "N21": [8.59, 1.46, 0.4], "N22": [4.88, 6.47, 9.06], "N23": [1.02, 7.09, 6.51], "N24": [9.58, 3.28, 4.01], "N25": [4.81, 5.26, 4.49], "N26": [6.9, 1.74, 2.34], "N27": [1.92, 1.7, 6.45], "N28": [6.91, 8.38, 7.76], "N29": [8.71, 10.39, 7.96], "N30": [4.51, 9.2, 8.72], "N31": [4.66, 8.19, 0.63], "N32": [4.71, 6.1, 1.79], "N33": [8.92, 7.16, 2.11], "N34": [7.29, 5.13, 8.63], "N35": [2.18, 9.92, 4.8], "N36": [9.76, 3.53, 9.56], "N37": [10.87, 2.75, 1.55], "N38": [7.17, 5.26, 3.31], "N39": [8.37, 8.78, 10.25], "N40": [5.85, 2.62, 10.38], "N41": [7.79, 4.11, 5.99], "N42": [1.22, 1.8, 4.05], "N43": [1.27, 2.48, 8.97], "N44": [5.33, 8.03, 3.6], "N45": [9.33, 7.93, 6.5], "N46": [3.6, 4.05, 9.38], "N47": [-0.28, 8.82, 8.97], "N48": [2.66, 8.55, 2.48], "N49": [1.31, 4.8, 0.21], "N50": [10.42, 10.21, 5.78], "N51": [2.99, 6.85, 4.39], "N52": [9.47, 0.51, 3.03], "N53": [5.72, 2.46, 4.88], "N54": [2.82, 5.52, 7.28], "N55": [0.02, 5.5, 2.73], "N56": [2.38, 7.81, 8.79], "N57": [3.78, 1.49, 3.0], "N58": [8.13, 1.24, 5.53], "N59": [3.88, 1.31, 8.79], "N60": [9.49, 5.95, 4.81], "N61": [0.95, 4.51, 5.32], "N62": [0.29, 7.95, 4.06], "N63": [0.25, 8.2, 1.18], "N64": [6.75, 6.78, 5.57], "Si65": [2.08, 3.61, 10.06], "Si66": [6.29, 0.96, 5.51], "Si67": [5.5, 5.11, 2.94], "Si68": [5.27, 7.87, 7.98], "Si69": [10.62, 7.15, 2.35], "Si70": [8.03, 5.71, 1.96], "Si71": [4.94, 7.01, 5.02], "Si72": [5.34, 6.65, 0.23], "Si73": [1.35, 0.1, 6.06], "Si74": [7.65, 8.09, 6.18], "Si75": [7.79, 5.53, 4.99], "Si76": [4.2, 5.05, 8.19], "Si77": [5.13, 0.16, 8.33], "Si78": [10.46, 7.28, 5.35], "Si79": [6.63, 3.06, 1.33], "Si80": [-0.21, 3.17, 8.38], "Si81": [4.85, 3.74, 5.55], "Si82": [8.1, 0.59, 1.91], "Si83": [1.75, 2.88, 5.28], "Si84": [2.38, 0.58, 3.5], "Si85": [2.02, 8.28, 4.08], "Si86": [7.11, 1.65, 9.69], "Si87": [3.44, 8.7, 9.91], "Si88": [10.62, 5.05, 9.49], "Si89": [6.99, 3.97, 7.55], "Si90": [8.9, 2.9, 5.45], "Si91": [9.89, 9.35, 7.28], "Si92": [9.53, 2.9, 0.5], "Si93": [7.93, 5.56, 10.0], "Si94": [7.91, 8.21, 1.15], "Si95": [9.12, -0.08, 4.68], "Si96": [0.98, 4.37, 1.87], "Si97": [1.35, 9.15, 8.96], "Si98": [4.19, 7.75, 2.26], "Si99": [2.68, 7.22, 7.19], "Si100": [3.54, 2.98, 2.14], "Si101": [11.0, 1.32, 2.58], "Si102": [2.93, 5.1, 4.26], "Si103": [5.48, 1.63, 3.37], "Si104": [6.51, 9.3, 3.63], "Si105": [1.56, 9.36, 1.39], "Si106": [1.18, 5.39, 6.84], "Si107": [2.27, 1.35, 8.1], "Si108": [10.42, 4.69, 4.07], "Si109": [8.53, 1.32, 7.27], "Si110": [9.9, 7.98, 10.1], "Si111": [4.21, 2.55, 9.93], "Hf112": [7.53, 9.54, 8.91]}}, "gap_in_hse06_ev": 4.14, "gap_in_r2scan_ev": 3.26, "levels": [{"charges": "+1/0", "above_valence_edge_in_hse06_ev": 0.2, "below_conduction_edge_in_hse06_ev": 3.94, "above_valence_edge_in_r2scan_ev": -0.27, "notes_on_hse06": ["Here the spin changes on the atoms beside the Hf, and hardly on the Hf itself."]}, {"charges": "0/−1", "above_valence_edge_in_hse06_ev": 2.6, "below_conduction_edge_in_hse06_ev": 1.53, "above_valence_edge_in_r2scan_ev": 1.95, "notes_on_hse06": ["Here a carrier lies mainly on the film's atoms beyond the defect's first neighbours at charge −1, in a trap that the film has anyway or that the defect made."]}], "vertical_levels": [{"from_charge": "+1", "to_charge": "0", "above_valence_edge_in_hse06_ev": 1.13, "below_conduction_edge_in_hse06_ev": 3.01}], "states_in_hse06": [{"charge": "+1", "unpaired_electrons": 1, "carriers": "on or beside the defect", "lowest_of_the_charges_tried_at_fermi_levels": "below 0.20 eV", "formation_energy_in_r2scan_ev": 0.15, "correction_included_in_hse06_ev": 0.49, "bonds_of_the_added_Hf": "N at 2.02, N at 2.02, N at 2.02, N at 2.03, N at 2.62, N at 2.72 Å", "atoms_with_most_spin": [{"atom": "N6", "spin": 0.67, "from_the_added_atom_angstrom": 2.7, "bonds": "Si at 1.69, Si at 1.72, Hf at 2.72 Å"}, {"atom": "N17", "spin": 0.2, "from_the_added_atom_angstrom": 3.5, "bonds": "Si at 1.75, Si at 1.75, Si at 1.83 Å"}], "unpaired_electrons_tried_in_either_method": [1], "starts": {"HSE06": 3, "r²SCAN": 13}, "largest_force_ev_per_angstrom": 0.014, "relaxed_positions_of_atoms_that_moved_over_0.15_angstrom": {"N2": [6.22, 0.41, 9.74], "N6": [6.05, 0.4, 7.09], "N28": [6.86, 8.22, 7.56], "N30": [4.71, 9.22, 8.72], "N39": [8.49, 8.78, 10.45], "N40": [5.84, 2.91, 10.39], "N56": [2.48, 7.91, 8.68], "Si77": [5.06, 0.29, 8.48], "Si86": [7.03, 1.85, 9.74], "Hf112": [7.3, 9.56, 9.0]}}, {"charge": "0", "unpaired_electrons": 0, "lowest_of_the_charges_tried_at_fermi_levels": "above 0.20 eV and below 2.60 eV", "formation_energy_in_r2scan_ev": -0.13, "bonds_of_the_added_Hf": "N at 2.02, N at 2.02, N at 2.02, N at 2.06, N at 2.58, N at 2.68 Å", "unpaired_electrons_tried_in_either_method": [0], "starts": {"HSE06": 1, "r²SCAN": 7}, "largest_force_ev_per_angstrom": 0.013, "relaxed_positions_of_atoms_that_moved_over_0.15_angstrom": {"N2": [6.21, 0.43, 9.7], "N6": [6.01, 0.29, 7.03], "N28": [6.88, 8.16, 7.59], "N30": [4.73, 9.2, 8.76], "N39": [8.48, 8.79, 10.43], "N40": [5.83, 2.91, 10.38], "N56": [2.48, 7.91, 8.69], "Si86": [7.04, 1.86, 9.72], "Hf112": [7.27, 9.58, 8.97]}}, {"charge": "−1", "unpaired_electrons": 1, "carriers": "some trapped elsewhere in the film", "lowest_of_the_charges_tried_at_fermi_levels": "above 2.60 eV", "formation_energy_in_r2scan_ev": 1.82, "correction_included_in_hse06_ev": -0.09, "bonds_of_the_added_Hf": "N at 2.02, N at 2.02, N at 2.02, N at 2.06, N at 2.56, N at 2.65 Å", "atoms_with_most_spin": [{"atom": "Si79", "spin": 0.47, "from_the_added_atom_angstrom": 5.3, "bonds": "N at 1.70, N at 1.70, N at 1.75 Å"}, {"atom": "N1", "spin": 0.12, "from_the_added_atom_angstrom": 5.7, "bonds": "Si at 1.70, Si at 1.76, Si at 1.80 Å"}], "other_minima": [{"uncorrected_energy_over_this_in_hse06_ev": 1.04, "unpaired_electrons": 1, "carriers": "on or beside the defect"}], "unpaired_electrons_tried_in_either_method": [1], "starts": {"HSE06": 2, "r²SCAN": 8}, "largest_force_ev_per_angstrom": 0.031, "relaxed_positions_of_atoms_that_moved_over_0.15_angstrom": {"N1": [8.61, 4.48, 0.82], "N2": [6.22, 0.44, 9.73], "N6": [6.02, 0.27, 7.07], "N7": [5.04, 3.4, 2.51], "N8": [5.83, 0.07, 4.18], "N20": [9.63, 6.36, 9.83], "N21": [8.5, 1.62, 0.46], "N26": [6.73, 1.65, 2.36], "N28": [6.89, 8.15, 7.6], "N30": [4.75, 9.18, 8.79], "N39": [8.51, 8.82, 10.45], "N40": [5.76, 2.9, 10.42], "N53": [5.61, 2.36, 5.02], "N56": [2.49, 7.91, 8.68], "N57": [3.69, 1.37, 3.04], "Si77": [5.1, 0.27, 8.42], "Si79": [6.41, 3.07, 1.48], "Si86": [7.01, 1.89, 9.77], "Si100": [3.42, 2.87, 2.21], "Si103": [5.36, 1.58, 3.47], "Hf112": [7.28, 9.58, 8.98]}}]}